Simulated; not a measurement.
{"material": "amorphous SiO₂/largely crystalline HfO₂ with an oxide layer of 50% Sr and 50% Ta", "family": "dipole layers between amorphous silica and largely crystalline hafnia", "design": {"dopant": "Ta", "codopant": "Sr", "share": 50}, "added_cations_1e14_per_cm2": {"Sr": 3.63, "Ta": 3.63}, "method": "Learned potentials made this structure. NEP89 quenched the two films, and PET-MAD relaxed them, and then, with every mass set to 25 u, melted the middle of the stack at 5000 K, held it at 3200 K for 4.5 ps, cooled it to 1400 K in 9 ps and then to 100 K, and relaxed it. r²SCAN at 500 eV (PAW, Γ point, dipole correction) then relaxed it for up to 12 steps, towards 0.12 eV/Å. Atoms tagged 0 stayed where the potentials put them, and those tagged 2 moved as one body. The undoped stacks' and crystalline oxides' values were calculated beforehand in the DFT code, with the same PAW files. A threshold shift is the vacuum step of a blank, which is the same stack with a layer of HfO₂, less this stack's.", "check_against_measurements": "This method missed its check: for six elements, differences between mean shifts were 0.32 V off, where 0.25 was allowed and predicting no change gives 0.44. That supports a large change's direction, and not its size. The other quantities are unchecked. Measured with Sr alone, in other stacks: the most negative of five caps of unknown dose (Kirsch et al., Applied Physics Letters, 2008), whose shifts were 0.25 to 0.6 V in size (Sivasubramani et al., VLSI Symposium 2007).", "limits": "There is no silicon channel, gate metal or fixed charge, and the layer was put at the interface by hand. The potentials have no explicit long-range electrostatics. PET-MAD's energies favour large dipoles more than r²SCAN's do, so it probably exaggerates differences between layers. The slab's free faces can set its gap. The melt's height is fixed by an assumed volume for each oxide, which the added thickness mostly repeats.", "note": "This is one small glass. Its step scatters from glass to glass by 0.6 to 1.2 V, depending on the layer, so only the mean of many is a prediction. A state's shares are as the DFT code divides it among the atoms, and another division would give other shares.", "zero_of_the_shifts": "The blank only adds HfO₂ to HfO₂, which should shift nothing, yet its vacuum step lies 0.26 ± 0.05 V from that of the stack with no layer, for an unknown cause. So the zero of these shifts is unsure by about that much, and those from the blank were mostly more negative than the measured ones.", "threshold_shift_of_all_cells_V": {"mean": -0.627, "standard_error": 0.074, "cells": 128, "mean_from_the_stack_with_no_layer": -0.362}, "r2SCAN": {"vacuum_step_hafnia_less_silica_eV": -0.229, "slab_gap_eV": 4.181, "highest_filled_state_shares": {"O": 0.96, "Si": 0.0, "Hf": 0.04, "Sr": 0.0, "Ta": 0.0}, "lowest_empty_state_shares": {"O": 0.54, "Si": 0.11, "Hf": 0.1, "Sr": 0.03, "Ta": 0.23}, "threshold_shift_V": -0.505, "largest_force_left_eV_per_angstrom": 0.097, "dopants": {"Sr": {"effective_coordination_number": 5.78, "oxygen_bond_angstrom": 2.548, "share_of_its_oxygens_on_Si": 0.29, "share_of_its_oxygens_on_Hf": 0.54}, "Ta": {"effective_coordination_number": 4.46, "oxygen_bond_angstrom": 1.915, "share_of_its_oxygens_on_Si": 0.12, "share_of_its_oxygens_on_Hf": 0.5}}, "Si_O_Si_bridges": 46, "oxygens_on_one_Si": 4, "O_O_bonds": 0}, "structure_from_the_learned_potentials": {"cell_angstrom": [10.5, 10.5, 30.0], "elements": "O O Si O O O O O O O Si O O O Si Si O O Si Si O O Si Si O O Si O Si Si O Si Si Si Si Si O Si Si O Si O Si O O O O O Si O O O O O O Si O O O O O O O Si O O Si O O O O O O Hf Hf Hf O O O Hf O O O O O Hf O O O Hf Hf Hf O O O Hf O O O O O Hf O O O O O O O Hf O O O O Hf O Hf O O Hf Hf O O O Hf O O O O O Hf O Hf Hf Hf Hf O Hf O O O Hf O Hf O O O Sr Sr Sr O Ta O Sr O O O O Ta O Ta O O O Ta O", "tags": "1010001011010010111101101000001110001111111110101111000010000010000101112211222121112211111212222121121221212212111112122111222222211112111222211111111111111111111111", "positions_angstrom": [[8.42, 8.666, 10.291], [10.096, 2.97, 6.353], [1.061, 9.764, 11.497], [10.276, 7.886, 8.476], [8.275, 9.634, 7.833], [0.673, 5.413, 7.594], [8.236, 2.142, 10.523], [6.567, 9.819, 5.688], [0.998, 6.343, 10.04], [1.093, 0.771, 12.111], [7.968, 6.648, 6.702], [6.092, 6.391, 13.877], [10.433, 0.871, 7.897], [6.603, 4.826, 8.694], [6.298, 7.209, 12.509], [10.237, 1.318, 6.343], [6.026, 2.027, 15.627], [9.228, 1.7, 12.826], [7.882, 1.504, 11.993], [3.233, 4.843, 12.104], [8.426, 7.992, 5.846], [4.184, 1.853, 11.378], [5.28, 2.901, 12.002], [3.906, 7.888, 8.252], [3.468, 6.366, 11.639], [9.047, 0.356, 5.718], [1.273, 0.52, 8.728], [5.052, 3.951, 6.872], [8.095, 9.594, 6.22], [8.754, 8.41, 8.784], [5.924, 3.781, 10.829], [3.698, 7.963, 11.357], [3.291, 2.492, 10.141], [2.573, 0.771, 6.188], [4.541, 2.48, 7.323], [5.128, 10.182, 6.353], [2.361, 8.829, 11.844], [0.24, 2.101, 12.505], [8.547, 9.074, 11.82], [7.77, 7.943, 12.658], [6.813, 5.002, 10.297], [5.058, 8.257, 12.23], [1.671, 4.002, 14.56], [2.849, 3.94, 10.79], [2.075, 4.985, 13.281], [2.347, 10.496, 7.624], [9.132, 1.951, 15.186], [4.578, 6.407, 8.103], [9.237, 3.412, 10.283], [8.4, 4.759, 10.737], [6.401, 6.329, 11.12], [0.018, 3.252, 11.309], [7.896, 7.128, 8.271], [5.435, 1.147, 7.035], [3.135, 2.264, 6.527], [9.962, 4.317, 7.315], [7.696, 10.416, 11.981], [4.354, 2.448, 8.93], [2.32, 7.533, 8.013], [6.473, 6.124, 6.345], [8.878, 5.3, 6.592], [1.109, 0.936, 5.508], [4.024, 8.349, 9.816], [0.96, 6.769, 8.488], [9.624, 3.639, 8.762], [4.681, 8.892, 7.238], [5.628, 5.337, 7.495], [1.955, 1.755, 9.582], [3.78, 10.468, 5.429], [10.18, 9.04, 12.103], [0.971, 2.754, 13.762], [0.92, 9.94, 9.89], [5.777, 5.687, 22.56], [7.032, 2.185, 24.142], [8.873, 3.863, 19.213], [5.882, 2.106, 20.465], [8.5, 5.689, 22.747], [5.778, 2.185, 22.56], [5.74, 0.436, 24.517], [3.333, 0.445, 18.966], [5.738, 7.442, 24.516], [1.921, 0.383, 20.569], [9.955, 3.873, 20.905], [1.959, 3.918, 20.887], [0.485, 3.937, 24.508], [9.616, 7.437, 23.035], [9.108, 3.808, 17.188], [9.967, 9.204, 18.79], [2.245, 2.285, 18.807], [4.425, 2.648, 16.546], [0.781, 9.149, 20.421], [7.034, 9.184, 24.142], [7.828, 1.219, 17.43], [3.252, 2.188, 22.756], [5.78, 9.182, 22.558], [9.614, 3.937, 23.034], [0.486, 0.436, 24.509], [7.024, 0.26, 20.652], [8.502, 9.186, 22.748], [4.755, 3.86, 20.961], [5.372, 7.553, 16.37], [4.364, 7.44, 23.046], [3.733, 0.822, 16.946], [8.181, 7.435, 24.565], [2.926, 3.937, 24.568], [4.676, 7.526, 20.944], [5.738, 3.939, 24.517], [0.395, 10.263, 15.978], [8.179, 3.937, 24.56], [1.777, 9.186, 24.142], [1.948, 5.303, 18.738], [0.484, 7.437, 24.509], [4.517, 0.6, 20.766], [10.084, 2.004, 18.916], [5.791, 5.8, 20.466], [4.434, 4.008, 12.869], [0.852, 2.122, 20.481], [0.528, 5.681, 22.552], [7.693, 2.314, 19.749], [1.778, 5.685, 24.14], [7.033, 5.687, 24.141], [1.833, 7.47, 20.347], [1.936, 9.499, 18.467], [4.832, 2.513, 18.649], [9.615, 0.438, 23.036], [3.25, 9.19, 22.756], [2.926, 0.438, 24.571], [3.25, 5.689, 22.754], [0.525, 2.185, 22.554], [8.181, 0.436, 24.563], [4.366, 0.438, 23.047], [9.859, 0.399, 20.912], [8.706, 7.523, 18.885], [8.528, 0.472, 19.258], [5.964, 9.073, 20.311], [4.366, 3.94, 23.045], [9.954, 7.34, 16.934], [3.286, 4.001, 19.401], [7.229, 4.748, 19.712], [0.527, 9.182, 22.554], [8.498, 2.186, 22.748], [1.779, 2.187, 24.14], [2.924, 7.437, 24.569], [0.807, 5.746, 20.373], [6.541, 2.129, 12.665], [7.457, 9.251, 18.625], [5.121, 4.638, 16.367], [3.43, 7.341, 18.158], [5.968, 9.939, 16.73], [10.443, 6.179, 12.056], [7.715, 6.413, 17.033], [0.777, 8.832, 16.979], [9.759, 5.737, 19.02], [0.653, 2.028, 16.679], [9.42, 6.362, 14.348], [7.103, 7.357, 20.155], [4.598, 5.48, 18.96], [9.789, 7.556, 20.813], [6.203, 6.022, 15.809], [2.791, 3.302, 15.49], [7.852, 2.651, 16.124], [2.111, 7.935, 16.201], [4.733, 9.444, 18.768], [0.578, 4.649, 15.553], [9.381, 5.663, 15.977], [7.712, 4.568, 15.336]]}, "structure_after_r2SCAN": {"cell_angstrom": [10.5, 10.5, 30.0], "elements": "O O Si O O O O O O O Si O O O Si Si O O Si Si O O Si Si O O Si O Si Si O Si Si Si Si Si O Si Si O Si O Si O O O O O Si O O O O O O Si O O O O O O O Si O O Si O O O O O O Hf Hf Hf O O O Hf O O O O O Hf O O O Hf Hf Hf O O O Hf O O O O O Hf O O O O O O O Hf O O O O Hf O Hf O O Hf Hf O O O Hf O O O O O Hf O Hf Hf Hf Hf O Hf O O O Hf O Hf O O O Sr Sr Sr O Ta O Sr O O O O Ta O Ta O O O Ta O", "tags": "1010001011010010111101101000001110001111111110101111000010000010000101112211222121112211111212222121121221212212111112122111222222211112111222211111111111111111111111", "positions_angstrom": [[8.413, 8.609, 10.293], [10.096, 2.97, 6.353], [1.032, 9.762, 11.489], [10.276, 7.886, 8.476], [8.275, 9.634, 7.833], [0.673, 5.413, 7.594], [8.182, 2.155, 10.466], [6.567, 9.819, 5.688], [0.995, 6.345, 10.035], [1.131, 0.767, 12.096], [7.968, 6.648, 6.702], [6.01, 6.369, 13.787], [10.433, 0.871, 7.897], [6.603, 4.826, 8.694], [6.249, 7.234, 12.468], [10.237, 1.318, 6.343], [5.943, 2.056, 15.454], [9.225, 1.557, 12.713], [7.839, 1.485, 11.922], [3.209, 4.848, 12.065], [8.426, 7.992, 5.846], [4.176, 1.861, 11.366], [5.26, 2.92, 11.995], [3.906, 7.888, 8.252], [3.475, 6.364, 11.601], [9.047, 0.356, 5.718], [1.273, 0.52, 8.728], [5.052, 3.951, 6.872], [8.095, 9.594, 6.22], [8.754, 8.41, 8.784], [5.888, 3.827, 10.834], [3.668, 7.966, 11.342], [3.283, 2.493, 10.132], [2.573, 0.771, 6.188], [4.541, 2.48, 7.323], [5.128, 10.182, 6.353], [2.32, 8.809, 11.82], [0.217, 2.065, 12.46], [8.495, 9.087, 11.805], [7.7, 7.991, 12.671], [6.798, 5.025, 10.296], [5.016, 8.293, 12.215], [1.596, 4.034, 14.487], [2.836, 3.946, 10.75], [2.011, 4.992, 13.195], [2.347, 10.496, 7.624], [9.03, 2.019, 15.019], [4.578, 6.407, 8.103], [9.201, 3.413, 10.269], [8.381, 4.766, 10.731], [6.391, 6.384, 11.064], [-0.02, 3.222, 11.28], [7.896, 7.128, 8.271], [5.435, 1.147, 7.035], [3.135, 2.264, 6.527], [9.962, 4.317, 7.315], [7.586, 10.407, 11.86], [4.354, 2.448, 8.93], [2.32, 7.533, 8.013], [6.473, 6.124, 6.345], [8.878, 5.3, 6.592], [1.109, 0.936, 5.508], [4.013, 8.366, 9.806], [0.96, 6.769, 8.488], [9.624, 3.639, 8.762], [4.681, 8.892, 7.238], [5.628, 5.337, 7.495], [1.952, 1.756, 9.567], [3.78, 10.468, 5.429], [10.128, 9.086, 12.093], [0.898, 2.763, 13.718], [0.899, 9.941, 9.88], [5.74, 5.764, 22.392], [6.995, 2.262, 23.973], [8.808, 3.928, 19.064], [5.831, 2.169, 20.311], [8.463, 5.766, 22.578], [5.741, 2.263, 22.391], [5.703, 0.514, 24.348], [3.291, 0.504, 18.81], [5.701, 7.519, 24.347], [1.882, 0.457, 20.396], [9.917, 3.956, 20.73], [1.924, 4.0, 20.716], [0.448, 4.015, 24.34], [9.579, 7.515, 22.866], [9.012, 3.866, 17.029], [9.916, 9.284, 18.624], [2.196, 2.354, 18.629], [4.355, 2.645, 16.412], [0.733, 9.234, 20.259], [6.997, 9.261, 23.973], [7.751, 1.313, 17.298], [3.215, 2.266, 22.587], [5.744, 9.26, 22.39], [9.578, 4.015, 22.865], [0.449, 0.514, 24.34], [6.969, 0.326, 20.494], [8.465, 9.264, 22.579], [4.697, 3.93, 20.781], [5.281, 7.575, 16.232], [4.327, 7.518, 22.878], [3.667, 0.832, 16.773], [8.145, 7.513, 24.396], [2.89, 4.015, 24.4], [4.62, 7.603, 20.77], [5.702, 4.017, 24.348], [0.293, 10.311, 15.769], [8.142, 4.015, 24.392], [1.74, 9.264, 23.973], [1.881, 5.359, 18.56], [0.448, 7.515, 24.34], [4.476, 0.655, 20.602], [10.032, 2.076, 18.753], [5.728, 5.867, 20.303], [4.388, 4.008, 12.856], [0.812, 2.198, 20.314], [0.491, 5.759, 22.384], [7.656, 2.381, 19.637], [1.741, 5.762, 23.972], [6.997, 5.765, 23.973], [1.765, 7.549, 20.152], [1.868, 9.588, 18.273], [4.778, 2.526, 18.487], [9.578, 0.516, 22.867], [3.213, 9.267, 22.587], [2.889, 0.515, 24.402], [3.214, 5.766, 22.586], [0.488, 2.263, 22.385], [8.144, 0.513, 24.395], [4.329, 0.516, 22.878], [9.82, 0.474, 20.741], [8.652, 7.596, 18.772], [8.469, 0.541, 19.121], [5.901, 9.139, 20.152], [4.33, 4.017, 22.876], [9.826, 7.439, 16.794], [3.233, 4.071, 19.222], [7.17, 4.813, 19.559], [0.49, 9.26, 22.385], [8.461, 2.264, 22.579], [1.742, 2.264, 23.972], [2.887, 7.515, 24.4], [0.755, 5.808, 20.197], [6.539, 2.152, 12.634], [7.405, 9.323, 18.471], [5.043, 4.64, 16.285], [3.346, 7.41, 17.998], [5.929, 9.962, 16.56], [10.4, 6.19, 12.057], [7.621, 6.436, 16.928], [0.676, 8.911, 16.816], [9.709, 5.795, 18.824], [0.565, 2.056, 16.538], [9.348, 6.391, 14.265], [7.039, 7.422, 19.991], [4.54, 5.56, 18.793], [9.734, 7.628, 20.636], [6.115, 6.028, 15.728], [2.717, 3.341, 15.4], [7.753, 2.706, 15.968], [1.971, 7.947, 16.05], [4.676, 9.506, 18.594], [0.497, 4.686, 15.457], [9.294, 5.717, 15.906], [7.63, 4.622, 15.194]]}, "run_times": ["melt and quench of 2 cells with the learned potential PET-MAD, 64 runs (166 atoms): 3,141 to 6,192 s each on 4 vCPUs (AMD EPYC).", "r²SCAN relaxation, 128 runs (166 atoms): 117 to 1,399 s each on 16 vCPUs (AMD EPYC, Intel Xeon).", "HSE06 single point, 4 runs (166 atoms): 472 to 750 s each on 16 vCPUs (AMD EPYC, Intel Xeon)."]}